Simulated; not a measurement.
{"formula": "Ca4AsPO", "space_group": "I4mm", "property": "second-order optical susceptibility", "method": {"name": "r²SCAN perturbation theory to third order, for the electrons at low frequency with the ions held", "program": "The DFT code, with our own scripts for the figures over directions", "known_error": "In our tests on 17 crystals with gaps over 1.5 eV in r²SCAN, a main entry was typically 15% from the one measured with infrared light and at worst 3 times it, in NaNO₂, and small entries were far rougher."}, "notes": ["The response has local fields but no excitons, and keeps r²SCAN's own gap, which is about 1.7 eV on its k-mesh, though a mesh can miss the band edges.", "d is half of χ⁽²⁾, in Voigt's notation with x, y and z along a, b and c. Symmetry, and Kleinman's at low frequency, gives the entries that aren't listed, and all change sign in the inverted crystal.", "A powder's d is Kurtz and Perry's root mean square over orientations, which ignores phase matching. The largest d is a size, without its sign.", "Miller's ratio is the powder's d over the cube of the mean linear susceptibility.", "The remaining notes are on the crystal's structure and ground state.", "The gap in r²SCAN is typically 20 to 30% too narrow, by our tests."], "structure": {"cell": {"a": 4.508, "c": 15.245}, "sites": [["Ca", "2a", 0, 0, 0], ["Ca", "2a", 0, 0, 0.3455], ["Ca", "4b", 0, 0.5, 0.1679], ["As", "2a", 0, 0, 0.8071], ["P", "2a", 0, 0, 0.5342], ["O", "2a", 0, 0, 0.164]], "relaxed_in": "r²SCAN", "starting_structure": "a calculated one from the Alexandria database"}, "values": {"powder_d_pm_per_V": 1.03, "largest_d_with_pump_and_harmonic_polarised_alike_pm_per_V": 1.97, "light_polarised_for_that_d": "along c", "d_pm_per_V": {"d33": 1.97, "d31": -0.92}, "refractive_indices_for_light_polarised": {"across c": 2.618, "along c": 2.53}, "miller_ratio_pm_per_V": 0.006}, "ground_state": {"method": "r²SCAN", "program": "dft", "energy_above_hull_meV_per_atom": 1, "magnetic_order": "none"}, "run_times": {"this_property": ["r²SCAN DFPT Raman tensors and χ⁽²⁾ with their ground state (7 atoms, 5×5×5 k-mesh, 12×12×12 k-mesh for the density and further k-points of its own for the field's response): 3.4 min on 16 vCPUs (Intel Xeon)."]}}